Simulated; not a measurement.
{"step": "CH2CH* → C2H2* + H*", "face": "W(110)", "about": "Part of a network of reactions for the thermal atomic layer deposition of W on itself. The slab was cut from the crystal at rev-vdW-DF2's lattice (a = 3.172 Å), and is 6.7 Å thick, with its lowest 50% of atoms held. In rev-vdW-DF2's tests of this slab with Cl, CO and an adatom, a finer k-mesh than the energies' moved an energy of adsorption by up to 0.04 eV (2.1%), a wider cell (where the site was the same) by 0.010 eV (0.5%), and more held layers by 0.02 eV (0.8%), where the percentages are of those energies' mean size.", "method": "Plane-wave PAW DFT in our DFT code. rev-vdW-DF2 made the structures and vibrations, from starts that learned potentials proposed, and r²SCAN+rVV10, optB88-vdW and RPBE are single points on those structures. optB88-vdW is close kin to rev-vdW-DF2, so their agreement shows little, and RPBE has no dispersion, so it binds large fragments too weakly. A star marks what is adsorbed. Each fragment is alone in its cell on a clean face, where a film that grows is crowded and rough. Energies are electronic, with no zero-point energy unless they say so. The slab is W64, with its lowest 32 atoms held, in a cell of 1.14 nm² by 22.5 Å, with a dipole correction. Its k-mesh is 3×3 for structures and 3×3 for energies, which are extrapolated from a Gaussian smearing of 0.2 eV. Each energy had a search for lower electronic states. rev-vdW-DF2's also tested for a magnet, and the other methods have spin only where it found one. Wavenumbers are with the slab held still, so by the reduced mass the stretch of a bond to one of its atoms is too low, by up to about half where that atom is much the lighter. Reactants and products are each at their lowest found, and apart, from runs that aren't among those timed here. Atoms count as bonded within 1.22 times the sum of their covalent radii plus 0.1 Å, and hollows of different stacking aren't told apart.", "search": "The learned potential PET-MAD began 18 scans and 40 guesses with the bonds half made, and refined the lowest, which it also tried at 24 other places. Another learned potential climbed from 32 copies of the lowest tops. DFT tried 2 of the lowest paths, and a lower one may exist. Moves between sites and conformers are taken to be faster than the step. One calculator jumped between all these structures, which is the likely cause of any warning on its trajectory's energy.", "known_errors": ["Against 15 barriers of small molecules on Ru, Rh, Ir and NiAl, derived from measurements (three are those of functionals that match molecular beams, one of them RPBE), the mean absolute error was 0.41 eV (46% of the mean size) in rev-vdW-DF2, 0.50 (55%) in r²SCAN+rVV10, 0.35 (39%) in optB88-vdW and 0.16 (18%) in RPBE. On average rev-vdW-DF2 put the 7 from the gas 0.56 eV (77%) too low, the 5 splittings on the surface 0.29 eV (31%) too low and the 3 recombinations 0.28 eV (22%) too high. In rev-vdW-DF2, 29 differences between them of over 0.2 eV (0.87 on average) were 58% off, and 86% had the right sign. So rev-vdW-DF2 missed our pass mark (0.2 eV and 25%, with differences under 50% off and 85% right in sign). RPBE met it. Trends between faces are barely tested. No measured case had a halogen, a precursor or a large ligand, or was on Mo or a silicide.", "A random 162 steps were searched again on PET-MAD alone, about three times as hard and from another seed. In rev-vdW-DF2 its top was over 0.1 eV lower (about 14% of a typical barrier) in 24, and that much higher in 11. Only 10 of the lower ones were converged saddles that lead to the products, and those were at most 0.5 eV lower.", "As a test of the program alone, VASP made r²SCAN+rVV10 single points on the same structures for 1099 steps of smaller fragments without spin. Its barriers differed from our DFT code's by a mean 0.004 eV (0.6% of their mean size), and by at most 0.03."], "outcome": "The top is a saddle that was converged on DFT's forces, with a negative curvature along its mode. DFT relaxations from its two sides gave the structures before and after it. Those could stop at 0.05 eV/Å, so either may be a shelf and no true minimum.", "top_above_the_reactants_eV": {"rev-vdW-DF2": 0.09, "r²SCAN+rVV10": 0.04, "optB88-vdW": 0.13, "RPBE": 0.09, "range": "0.09 eV, of values near zero (0.09 eV without RPBE)"}, "reaction_energy_eV": {"rev-vdW-DF2": -1.31, "r²SCAN+rVV10": -1.52, "optB88-vdW": -1.26, "RPBE": -1.32, "range": "0.26 eV, 19% of their mean size (0.26 eV without RPBE)", "signs": "agree"}, "rates": {"about": "By transition-state theory, at kT/h over the highest in free energy of the top and the two sides, with no tunnelling, diffusion or count of equivalent paths. Where two fragments meet, a constant is per site, and is to be multiplied by both coverages. The adsorbate's atoms vibrate harmonically on a rigid slab, with imaginary modes and those under 50 cm⁻¹ raised to that, which understates the entropy of what is loosely bound.", "°C": [200, 300, 400], "forward": {"rev-vdW-DF2_zero_point_change_to_the_top_eV": -0.04, "rev-vdW-DF2_prefactor_over_the_top_at_300_°C_per_s": "4.7e+12", "log10_rate_constant_per_s": {"rev-vdW-DF2": [12.1, 12.2, 12.3], "r²SCAN+rVV10": [12.6, 12.7, 12.7], "optB88-vdW": [11.7, 11.9, 12.0], "RPBE": [12.1, 12.2, 12.3], "range": [0.9, 0.8, 0.7], "range_without_RPBE": [0.9, 0.8, 0.7]}}, "backward": {"rev-vdW-DF2_zero_point_change_to_the_top_eV": 0.03, "rev-vdW-DF2_prefactor_over_the_top_at_300_°C_per_s": "7.8e+12", "log10_rate_constant_per_s": {"rev-vdW-DF2": [-2.4, 0.3, 2.2], "r²SCAN+rVV10": [-4.1, -1.1, 1.0], "optB88-vdW": [-2.2, 0.4, 2.3], "RPBE": [-2.5, 0.2, 2.1], "range": [1.9, 1.5, 1.3], "range_without_RPBE": [1.9, 1.5, 1.3]}}}, "in_rev-vdW-DF2": {"apart": {"CH2CH*": "C to 3 W; C to 2 W; H to 1 W", "C2H2*": "C to 3 W (×2)", "H*": "H to 3 W"}, "along_the_path": {"before": {"eV_against_the_top_on_the_structures_mesh": -0.1, "parting_C3–H4_Å": 1.16, "bonded": "C to 3 W; C to 2 W; H to 1 W"}, "top": {"eV_against_the_top_on_the_structures_mesh": 0.0, "parting_C3–H4_Å": 1.23, "bonded": "C to 3 W (×2); H to 1 W"}, "after": {"eV_against_the_top_on_the_structures_mesh": -1.37, "parting_C3–H4_Å": 3.23, "bonded": "C to 3 W (×2); H to 3 W"}}, "at_the_top": {"bonds_to_the_slab_Å": {"C1–W(s)": [2.16, 2.28, 2.3], "C3–W(s)": [2.27, 2.31, 2.62], "H4–W(s)": [2.0]}, "own_bonds_Å": {"C1–H2": 1.1, "C1–C3": 1.48, "C3–H4": 1.23, "C3–H5": 1.1}, "bader_charge_e": -1.13, "bader_charges_e": {"C1": -0.73, "H2": 0.06, "C3": -0.47, "H4": -0.06, "H5": 0.07}, "work_function_eV": {"clean": 5.02, "with_it": 4.62}, "d_band_centre_of_the_bonded_atoms_when_clean_eV": 0.0, "largest_move_of_a_slab_atom_Å": 0.09, "wavenumbers_cm-1": "206i 286 307 421 471 629 746 889 995 1049 1144 1333 1683 2926 2963", "structure_Å": "C1 0.00 0.00 1.53; H2 0.52 -0.31 2.46; C3 -1.05 1.02 1.73; H4 -2.19 0.56 1.63; H5 -1.09 1.47 2.73; W(s) -1.50 -0.95 0.06; W(s) 0.32 1.72 0.06; W(s) 1.26 -0.90 0.03; W(s) -2.45 1.74 0.04"}}, "run_times": ["a search for a fragment's poses with the learned potential PET-MAD (69 atoms): 95 s on 16 vCPUs (Intel Xeon).", "a search for a step's saddles with the learned potential PET-MAD (69 atoms): 418 s on 16 vCPUs (AMD EPYC).", "rev-vdW-DF2 search for a saddle and its ends in our DFT code, with the learned potential PET-MAD choosing the steps (69 atoms): 945 s on 16 vCPUs (AMD EPYC).", "rev-vdW-DF2 relaxation of a slab in our DFT code (64 atoms): 78 s on 16 vCPUs (Intel Xeon).", "rev-vdW-DF2 single point on a slab in our DFT code, with a search for lower electronic states, 3 runs (64 to 69 atoms): 35 to 337 s each on 16 vCPUs (AMD EPYC).", "r²SCAN+rVV10 single point on a slab in our DFT code, with a search for lower electronic states, 2 runs (64 to 69 atoms): 196 to 299 s each on 16 vCPUs (Intel Xeon).", "optB88-vdW single point on a slab in our DFT code, with a search for lower electronic states, 2 runs (64 to 69 atoms): 75 to 100 s each on 16 vCPUs (AMD EPYC, Intel Xeon).", "RPBE single point on a slab in our DFT code, with a search for lower electronic states, 2 runs (64 to 69 atoms): 36 to 117 s each on 16 vCPUs (AMD EPYC, Intel Xeon).", "searches for saddles and their ends with a learned potential, and not DFT (69 atoms): 11 s on one shared H100.", "rev-vdW-DF2 force constants of an adsorbate by finite differences in our DFT code (69 atoms): 1,502 s on 16 vCPUs (Intel Xeon)."]}